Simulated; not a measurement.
{"formula": "ThSiTe", "space_group": "I4/mmm", "property": "electron–phonon coupling and superconductivity", "method": {"name": "An attempt at harmonic phonons and their coupling to the electrons by linear response in PBEsol, with spin–orbit coupling", "program": "dft", "known_error": "In our tests on 11 heavy superconductors it gave 0.4 to 3.4 times the measured transition temperatures, and typically 0.8 times."}, "notes": ["The second relaxation and the linear response have no dispersion forces.", "The second relaxation has no spin–orbit coupling.", "It's in PBEsol since we don't run r²SCAN's linear response with spin–orbit coupling.", "The remaining notes are on the crystal's structure and ground state.", "A real form can lie above another if it is made at high pressure or temperature. DFT can also misrank two forms, as r²SCAN puts rutile above anatase, and hcp Co above bcc."], "caution": "The crystal's structure or ground state is in some doubt; see the notes after the results.", "structure": {"cell": {"a": 4.155, "c": 18.462}, "sites": [["Th", "4e", 0, 0, 0.1206], ["Si", "4c", 0, 0.5, 0], ["Te", "4e", 0, 0, 0.3109]], "relaxed_in": "r²SCAN+rVV10", "starting_structure": "a calculated one from the Materials Project"}, "values": {"electron_phonon_coupling_lambda": null, "superconducting_temperature_K": null}, "ground_state": {"method": "r²SCAN+rVV10", "program": "dft", "energy_above_hull_meV_per_atom": 30, "magnetic_order": "none"}, "notes_on_the_results": {"notes": ["No value is given. In PBEsol it has an imaginary harmonic phonon, of 18.5i meV at Γ. The crystal may distort, or be held by its atoms' own motion, or the functional may be wrong. Over the two modes of that frequency, Si has 100% of the atoms' mean square displacement. That displacement is 100% in the plane of a and b. Of the mean square motion between Si and its nearest neighbours (Si and Th), 40% is along the bonds and the rest across them. For the linear response, the crystal was first relaxed again in PBEsol, where its volume is 3.4% smaller.", "The remaining notes are on the crystal's structure and ground state.", "The crystal lies 30 meV per atom above another structure of this formula, one from our own calculations in space group Imm2."]}, "run_times": {"this_property": ["PBEsol single point, 2 runs (6 atoms): 7 s (64 k-points) and 13 s (576 k-points) on 4 vCPUs (Intel Xeon).", "PBEsol relaxation (6 atoms, 243 k-points, 5 steps): 17 s on 4 vCPUs (Intel Xeon).", "PBEsol+SOC DFPT electron–phonon coupling with its ground state, Boltzmann resistivity and Eliashberg equations, stopped early after an imaginary phonon (6 atoms, 243 k-points, 9-point q-mesh): 2.7 min on 60 vCPUs (Intel Xeon).", "Together these used 2.8 vCPU-hours."]}}